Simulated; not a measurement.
{"formula": "Zr4SiN2", "space_group": "Cmcm", "property": "electron–phonon coupling and superconductivity", "method": {"name": "Harmonic phonons and their coupling to the electrons by linear response in r²SCAN, without spin–orbit coupling, and then the isotropic Eliashberg equations, with an assumed μ* of 0.13, the conventional value (arXiv:cond-mat/9604124), which we take at the phonons' root mean square energy", "program": "dft", "known_error": "In our tests on 39 superconductors it gave 0.3 to 5.5 times the measured transition temperature, and typically 1.3 times, on 20 its λ was typically 1.5 times the value inferred from experiment, and a few metals that hardly superconduct, or don't, got transitions of up to 12 K."}, "notes": ["The mesh of phonons stands for a supercell 11 Å wide. The electrons' smearing of 0.4 eV, with which the phonons were calculated, can hide a weak charge-density wave. For the sums over the Fermi surface, the phonons and their coupling were interpolated onto a much denser mesh.", "Our own script gets the gap at 0 K, which is Δ and not 2Δ, from the isotropic transition by Mitrović's fit, the coherence length from that gap, and the penetration depth from λ and the plasma energy, as means over directions for a crystal without defects."], "values": {"electron_phonon_coupling_lambda": 0.53, "lambda_by_the_element_that_moves": {"Zr": 0.37, "Si": 0.06, "N": 0.1}, "three_lowest_branches_share_of_lambda_percent": 15, "most_strongly_coupled_share_of_the_zone_that_gives_half_of_lambda_percent": 41, "superconducting_temperature_K": 2.4, "superconducting_temperature_at_other_mu_star_K": {"0.10": 3.9, "0.16": 1.3}, "superconducting_temperature_anisotropic_K": 2.6, "superconducting_temperature_by_mcmillans_formula_K": 2.8, "superconducting_temperature_by_allen_and_dynes_formula_K": 2.8, "superconducting_gap_meV": 0.36, "gap_spread_percent": 45, "london_penetration_depth_nm": 85, "coherence_length_nm": 130, "sommerfeld_coefficient_with_phonon_enhancement_mJ_per_K2_per_mol_of_formula_units": 11, "states_of_both_spins_at_fermi_level_per_eV_per_atom": 0.42, "plasma_energy_eV": 2.9, "root_mean_square_fermi_speed_1e6_m_per_s": 0.34, "coupling_weighted_logarithmic_mean_phonon_energy_meV": 25, "coupling_weighted_root_mean_square_phonon_energy_meV": 33, "lambda_times_mean_square_phonon_energy_meV2": 560, "phonon_energy_below_which_half_of_lambda_lies_meV": 23, "highest_phonon_energy_meV": 66}, "structure": {"cell": {"a": 3.429, "b": 10.951, "c": 11.455}, "sites": [["Zr", "4a", 0, 0, 0], ["Zr", "4c", 0, 0.425, 0.25], ["Zr", "8f", 0, 0.2677, 0.6082], ["Si", "4c", 0, 0.1073, 0.25], ["N", "8f", 0, 0.3659, 0.0623]], "relaxed_in": "r²SCAN", "starting_structure": "a calculated one from the Alexandria database"}, "ground_state": {"method": "r²SCAN", "program": "dft", "energy_above_hull_meV_per_atom": 67, "magnetic_order": "none"}, "notes_on_the_results": {"notes": ["The anisotropic transition temperature is from equations that let the gap vary over the Fermi surface, and follow the density of states away from the Fermi level. At a quarter of that temperature, the middle 90% of the states at the Fermi level have gaps of 0.31 to 0.48 meV, a spread of 45% of their mean.", "With an eighth of the points on the mesh for the Fermi surface, λ comes out within 1%, and the transition within 0.1 K. The full mesh's density of states is within 3% of the converged one. The phonons' own mesh wasn't refined. At q = (0, 0, 0.5), q = (0, 1, 0.5) and q = (0.5, 0.5, 0.5) in the reciprocal axes of the cell that is given, where a distortion would double the primitive cell, the phonons are merely interpolated, so an instability there could be missed."]}, "run_times": {"this_property": ["r²SCAN single point, 2 runs (14 atoms): 6 s (48 k-points) and 26 s (450 k-points) on 4 vCPUs (Intel Xeon 6975P-C).", "r²SCAN relaxation (14 atoms, 192 k-points, 2 steps): 14 s on 4 vCPUs (AMD EPYC 9R45).", "r²SCAN DFPT electron–phonon coupling with its ground state, Boltzmann resistivity and Eliashberg equations (14 atoms, 324 k-points, 12-point q-mesh, 6,144-point fine k- and q-mesh): 49 min on 60 vCPUs (Intel Xeon).", "Together these used 49 vCPU-hours."]}}